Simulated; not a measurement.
{"series": "decomposition of an adsorbed fragment, as the site changes (reaction: BCl* → B* + Cl*; crystal: Si; face: (001)-2×1; cover of the other sites: none)", "what_changes": "the site", "about": "These values are gathered from the members' own records, and the series may have further members that aren't given here. A pair of members is compared in the methods that have both. The methods disagree on it if two put it in opposite orders, each by more than any stated margin, and it's otherwise too close to tell if one is within that margin. Signs are counted likewise. A percentage is null where the mean size is within the margin. Agreement between methods doesn't show that they're right.", "quantities": [{"quantity": "the barrier from the lowest earlier minimum on the surface to the saddle, in eV", "methods_and_checks": ["Plane-wave PAW DFT on slabs in the DFT code, with no zero-point terms. A learned potential proposed the structures, r²SCAN+rVV10 converged them, and any other method is a single point on those. This sort of step missed our check against measurements. Against a barrier that we estimated from the measured lifetime of SiH₃ on Si(001) and an assumed prefactor, with zero-point terms added and the lowest of our mechanisms, r²SCAN+rVV10 was 0.34 eV too low (36% of its size). On the same structures the error was 0.34 eV (37%) in HSE06-D3(BJ), 0.53 eV (56%) in rev-vdW-DF2, 0.40 eV (43%) in RPBE. RPBE has no dispersion term, so can put a state that dispersion binds, as it does a large adsorbed molecule, far too high. The methods' agreement is therefore also counted without it."], "members": [{"member": "bridging neighbouring atoms of two dimers in one row (Si and Si)", "note": "Its own record lists a doubt.", "r²SCAN+rVV10": 1.39, "HSE06-D3(BJ)": 1.47, "rev-vdW-DF2": 1.09, "RPBE": 1.07}, {"member": "bridging the two atoms of one dimer (Si and Si)", "note": "Its own record lists a doubt.", "r²SCAN+rVV10": 1.17, "HSE06-D3(BJ)": 1.22, "rev-vdW-DF2": 1.07, "RPBE": 1.21}], "agreement": {"margin": 0.03, "all methods but RPBE": {"on_each_member's_sign": {"agree": 2, "disagree": 0}, "on_each_pair's_order": {"agree": 0, "disagree": 0, "too_close_to_tell": 1}}, "all methods": {"on_each_member's_sign": {"agree": 2, "disagree": 0}, "on_each_pair's_order": {"agree": 0, "disagree": 1}}, "HSE06-D3(BJ) against r²SCAN+rVV10": {"on_each_member's_sign": {"agree": 2, "disagree": 0}, "on_each_pair's_order": {"agree": 1, "disagree": 0}, "mean_difference": 0.065, "mean_absolute_difference_as_percent_of_the_mean_size": 5.1, "mean_absolute_difference_in_changes_between_members_as_percent_of_their_mean_size": 13.6}, "rev-vdW-DF2 against r²SCAN+rVV10": {"on_each_member's_sign": {"agree": 2, "disagree": 0}, "on_each_pair's_order": {"agree": 0, "disagree": 0, "too_close_to_tell": 1}, "mean_difference": -0.2, "mean_absolute_difference_as_percent_of_the_mean_size": 15.6, "mean_absolute_difference_in_changes_between_members_as_percent_of_their_mean_size": 90.9}, "RPBE against r²SCAN+rVV10": {"on_each_member's_sign": {"agree": 2, "disagree": 0}, "on_each_pair's_order": {"agree": 0, "disagree": 1}, "mean_difference": -0.14, "mean_absolute_difference_as_percent_of_the_mean_size": 14.1, "mean_absolute_difference_in_changes_between_members_as_percent_of_their_mean_size": 163.6}}}, {"quantity": "the largest rise on the whole way from the reactants to the products, any desorption included, in eV", "methods_and_checks": ["Plane-wave PAW DFT on slabs in the DFT code, with no zero-point terms. A learned potential proposed the structures, r²SCAN+rVV10 converged them, and any other method is a single point on those. This sort of step missed our check against measurements. Against a barrier that we estimated from the measured lifetime of SiH₃ on Si(001) and an assumed prefactor, with zero-point terms added and the lowest of our mechanisms, r²SCAN+rVV10 was 0.34 eV too low (36% of its size). On the same structures the error was 0.34 eV (37%) in HSE06-D3(BJ), 0.53 eV (56%) in rev-vdW-DF2, 0.40 eV (43%) in RPBE. RPBE has no dispersion term, so can put a state that dispersion binds, as it does a large adsorbed molecule, far too high. The methods' agreement is therefore also counted without it."], "members": [{"member": "bridging neighbouring atoms of two dimers in one row (Si and Si)", "note": "Its own record lists a doubt.", "r²SCAN+rVV10": 1.39, "HSE06-D3(BJ)": 1.47, "rev-vdW-DF2": 1.09, "RPBE": 1.07}, {"member": "bridging the two atoms of one dimer (Si and Si)", "note": "Its own record lists a doubt.", "r²SCAN+rVV10": 1.17, "HSE06-D3(BJ)": 1.22, "rev-vdW-DF2": 1.07, "RPBE": 1.21}], "agreement": {"margin": 0.03, "all methods but RPBE": {"on_each_member's_sign": {"agree": 2, "disagree": 0}, "on_each_pair's_order": {"agree": 0, "disagree": 0, "too_close_to_tell": 1}}, "all methods": {"on_each_member's_sign": {"agree": 2, "disagree": 0}, "on_each_pair's_order": {"agree": 0, "disagree": 1}}, "HSE06-D3(BJ) against r²SCAN+rVV10": {"on_each_member's_sign": {"agree": 2, "disagree": 0}, "on_each_pair's_order": {"agree": 1, "disagree": 0}, "mean_difference": 0.065, "mean_absolute_difference_as_percent_of_the_mean_size": 5.1, "mean_absolute_difference_in_changes_between_members_as_percent_of_their_mean_size": 13.6}, "rev-vdW-DF2 against r²SCAN+rVV10": {"on_each_member's_sign": {"agree": 2, "disagree": 0}, "on_each_pair's_order": {"agree": 0, "disagree": 0, "too_close_to_tell": 1}, "mean_difference": -0.2, "mean_absolute_difference_as_percent_of_the_mean_size": 15.6, "mean_absolute_difference_in_changes_between_members_as_percent_of_their_mean_size": 90.9}, "RPBE against r²SCAN+rVV10": {"on_each_member's_sign": {"agree": 2, "disagree": 0}, "on_each_pair's_order": {"agree": 0, "disagree": 1}, "mean_difference": -0.14, "mean_absolute_difference_as_percent_of_the_mean_size": 14.1, "mean_absolute_difference_in_changes_between_members_as_percent_of_their_mean_size": 163.6}}}, {"quantity": "the reaction energy, in eV", "methods_and_checks": ["Plane-wave PAW DFT on slabs in the DFT code, with no zero-point terms. A learned potential proposed the structures, r²SCAN+rVV10 converged them, and any other method is a single point on those. This sort of step missed our check against measurements. Against a barrier that we estimated from the measured lifetime of SiH₃ on Si(001) and an assumed prefactor, with zero-point terms added and the lowest of our mechanisms, r²SCAN+rVV10 was 0.34 eV too low (36% of its size). On the same structures the error was 0.34 eV (37%) in HSE06-D3(BJ), 0.53 eV (56%) in rev-vdW-DF2, 0.40 eV (43%) in RPBE. RPBE has no dispersion term, so can put a state that dispersion binds, as it does a large adsorbed molecule, far too high. The methods' agreement is therefore also counted without it."], "members": [{"member": "bridging neighbouring atoms of two dimers in one row (Si and Si)", "note": "Its own record lists a doubt.", "r²SCAN+rVV10": 0.17, "HSE06-D3(BJ)": 0.32, "rev-vdW-DF2": 0.02, "RPBE": -0.06}, {"member": "bridging the two atoms of one dimer (Si and Si)", "note": "Its own record lists a doubt.", "r²SCAN+rVV10": 0.05, "HSE06-D3(BJ)": -0.06, "rev-vdW-DF2": -0.06, "RPBE": 0.07}], "agreement": {"margin": 0.03, "all methods but RPBE": {"on_each_member's_sign": {"agree": 0, "disagree": 1, "too_close_to_tell": 1}, "on_each_pair's_order": {"agree": 1, "disagree": 0}}, "all methods": {"on_each_member's_sign": {"agree": 0, "disagree": 2}, "on_each_pair's_order": {"agree": 0, "disagree": 1}}, "HSE06-D3(BJ) against r²SCAN+rVV10": {"on_each_member's_sign": {"agree": 1, "disagree": 1}, "on_each_pair's_order": {"agree": 1, "disagree": 0}, "mean_difference": 0.02, "mean_absolute_difference_as_percent_of_the_mean_size": 118.2, "mean_absolute_difference_in_changes_between_members_as_percent_of_their_mean_size": 216.7}, "rev-vdW-DF2 against r²SCAN+rVV10": {"on_each_member's_sign": {"agree": 0, "disagree": 1, "too_close_to_tell": 1}, "on_each_pair's_order": {"agree": 1, "disagree": 0}, "mean_difference": -0.13, "mean_absolute_difference_as_percent_of_the_mean_size": 118.2, "mean_absolute_difference_in_changes_between_members_as_percent_of_their_mean_size": 33.3}, "RPBE against r²SCAN+rVV10": {"on_each_member's_sign": {"agree": 1, "disagree": 1}, "on_each_pair's_order": {"agree": 0, "disagree": 1}, "mean_difference": -0.105, "mean_absolute_difference_as_percent_of_the_mean_size": 113.6, "mean_absolute_difference_in_changes_between_members_as_percent_of_their_mean_size": 208.3}}}]}